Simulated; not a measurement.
{"formula": "Y2NiZn2", "space_group": "C2/m", "property": "Bader charges", "method": {"name": "r²SCAN, with Bader's analysis of the density", "program": "our DFT code", "known_error": "In our tests on over 100 crystals, our DFT code's and VASP's mean charges of an element differed by 0.01 e in the median, and by about 0.3 e at most, in perchlorates, where our DFT code's match a calculation with all the electrons."}, "notes": ["Sites are numbered by element in the order of the structure's list, and are given only where an element's atoms differ by 0.05 e or more.", "A Bader charge is not an oxidation state: in a salt it's usually smaller, and in an alloy it also counts how the atoms share the space.", "Our own script averages the atoms' charges, and gives any maximum of the density on a bond between two like atoms of a non-metal or metalloid to those atoms.", "Electrons between the atoms, as in an electride, count as an atom's unless the density has a maximum there."], "values": {"mean_charges_e": {"Y": 1.55, "Ni": -1.21, "Zn": -0.94}, "charges_of_unlike_sites_e": {"Zn1": -0.6, "Zn2": -1.28}, "mean_basin_volumes_Å3": {"Y": 17.3, "Ni": 20.1, "Zn": 23.1}}, "structure": {"cell": {"a": 10.553, "b": 3.804, "c": 10.85, "beta": 112.07}, "sites": [["Y", "4i", 0.0011, 0, 0.3365], ["Y", "4i", 0.1926, 0, 0.1231], ["Ni", "4i", 0.3027, 0, 0.6819], ["Zn", "4i", 0.3211, 0, 0.4477], ["Zn", "4i", 0.4728, 0, 0.1092]], "relaxed_in": "r²SCAN", "starting_structure": "a calculated one from the Alexandria database"}, "ground_state": {"method": "r²SCAN", "program": "our DFT code", "energy_above_hull_meV_per_atom": 36, "magnetic_order": "none"}, "run_times": {"this_property": ["Our DFT code, r²SCAN single point with Bader charges (10 atoms, 480 k-points): 21 s on 16 vCPUs (AMD EPYC)."]}}